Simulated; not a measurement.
{"material": "amorphous SiO₂/largely crystalline HfO₂ with an oxide layer of 50% Sm and 50% V", "family": "dipole layers between amorphous silica and largely crystalline hafnia", "design": {"dopant": "Sm", "codopant": "V", "share": 50}, "added_cations_1e14_per_cm2": {"Sm": 3.63, "V": 3.63}, "method": "Learned potentials made this structure. NEP89 quenched the two films, and PET-MAD relaxed them, and then, with every mass set to 25 u, melted the middle of the stack at 5000 K, held it at 3200 K for 4.5 ps, cooled it to 1400 K in 9 ps and then to 100 K, and relaxed it. r²SCAN in our DFT code at 500 eV (PAW, Γ point, dipole correction) then relaxed it for up to 12 steps, towards 0.12 eV/Å. Atoms tagged 0 stayed where the potentials put them, and those tagged 2 moved as one body. The undoped stacks' and crystalline oxides' values were calculated beforehand in our DFT code, with the same PAW files. A threshold shift is the vacuum step of a blank, which is the same stack with a layer of HfO₂, less this stack's. The learned potential is poor for open 4f shells, so it melted Y in place of Sm, and only the DFT relaxation tells the two apart. There Sm is trivalent, with its 4f electrons held in the core, so their levels are left out of the gap.", "check_against_measurements": "This method missed its check: for six elements, differences between mean shifts were 0.32 V off, where 0.25 was allowed and predicting no change gives 0.44. That supports a large change's direction, and not its size. The other quantities are unchecked. No measured shift was compared for Sm. No measured shift was compared for V.", "limits": "There is no silicon channel, gate metal or fixed charge, and the layer was put at the interface by hand. The potentials have no explicit long-range electrostatics. PET-MAD's energies favour large dipoles more than r²SCAN's do, so it probably exaggerates differences between layers. The slab's free faces can set its gap. The melt's height is fixed by an assumed volume for each oxide, which the added thickness mostly repeats.", "note": "This is one small glass. Its step scatters from glass to glass by 0.6 to 1.2 V, depending on the layer, so only the mean of many is a prediction. A state's shares are as our DFT code divides it among the atoms, and another division would give other shares.", "caution": "Some of these results are doubtful; see the notes after them.", "zero_of_the_shifts": "The blank only adds HfO₂ to HfO₂, which should shift nothing, yet its vacuum step lies 0.26 ± 0.05 V from that of the stack with no layer, for an unknown cause. So the zero of these shifts is unsure by about that much, and those from the blank were mostly more negative than the measured ones. This layer's mean shift is negative from the blank and positive from the stack with no layer, so the calculation doesn't show which way it moves a threshold.", "threshold_shift_of_all_cells_V": {"mean": -0.241, "standard_error": 0.066, "cells": 127, "mean_from_the_stack_with_no_layer": 0.026}, "r2SCAN": {"vacuum_step_hafnia_less_silica_eV": -0.898, "slab_gap_eV": 1.812, "highest_filled_state_shares": {"O": 0.95, "Si": 0.0, "Hf": 0.05, "Sm": 0.0, "V": 0.0}, "lowest_empty_state_shares": {"O": 0.24, "Si": 0.0, "Hf": 0.02, "Sm": 0.01, "V": 0.73}, "threshold_shift_V": -0.602, "largest_force_left_eV_per_angstrom": 0.08, "dopants": {"Sm": {"effective_coordination_number": 5.26, "oxygen_bond_angstrom": 2.331, "share_of_its_oxygens_on_Si": 0.42, "share_of_its_oxygens_on_Hf": 0.47}, "V": {"effective_coordination_number": 4.01, "oxygen_bond_angstrom": 1.739, "share_of_its_oxygens_on_Si": 0.25, "share_of_its_oxygens_on_Hf": 0.44}}, "Si_O_Si_bridges": 40, "oxygens_on_one_Si": 16, "O_O_bonds": 0}, "structure_from_the_learned_potentials": {"cell_angstrom": [10.5, 10.5, 30.0], "elements": "O Si O O O O Si O O O Si O O O Si O O Si O Si O Si O O O Si O Si Si O Si Si O O O O Si O O O O O Si O O O O O Si Si Si Si O O O O O O O O Si O O Si Si Si O O Si O Si O O Hf O Hf Hf Hf Hf O Hf O Hf Hf O O Hf O Hf O Hf O Hf O O Hf O O O Hf O Hf O O O O O O O O O O Hf O O O O O O O O O O O Hf Hf Hf O Hf O O Hf O O O O Hf O Hf O Hf O O O O Sm O O Sm O O O O V O O O Sm O O V V O O V Sm O O", "tags": "010100001001101001000101011101000010001111011110110101011011111010010011112211221221121212112222111112212221122121222111122212211112121112222121111111111111111111111111", "positions_angstrom": [[2.121, 7.28, 5.38], [6.709, 9.598, 9.682], [10.264, 1.556, 8.115], [4.251, 3.404, 17.004], [2.691, 8.242, 7.869], [8.355, 8.876, 6.934], [4.831, 10.38, 6.264], [0.05, 10.174, 6.154], [2.687, 3.363, 12.094], [6.27, 8.581, 8.502], [0.687, 0.964, 6.891], [2.423, 8.885, 11.494], [4.366, 0.211, 12.951], [10.127, 7.461, 5.751], [2.693, 7.338, 11.043], [0.096, 8.623, 8.167], [5.405, 4.219, 6.53], [5.262, 6.02, 10.27], [1.073, 3.748, 7.72], [0.381, 2.865, 8.874], [3.674, 9.359, 5.685], [1.283, 9.74, 12.284], [3.021, 3.514, 5.857], [8.112, 9.162, 10.336], [0.8, 4.905, 5.396], [3.505, 4.756, 12.311], [8.157, 5.949, 17.268], [1.756, 1.847, 19.274], [0.868, 6.426, 5.964], [4.679, 4.818, 11.204], [1.425, 3.586, 6.144], [3.498, 0.993, 8.486], [4.831, 1.484, 5.789], [4.603, 10.494, 7.856], [10.289, 9.572, 11.744], [6.742, 6.724, 6.772], [9.913, 8.779, 6.704], [4.023, 2.496, 8.088], [3.551, 0.728, 10.119], [4.13, 4.718, 13.804], [1.504, 9.268, 13.807], [9.798, 3.751, 9.69], [6.857, 8.356, 7.016], [5.55, 9.672, 10.818], [4.171, 7.233, 10.403], [5.597, 1.765, 11.344], [6.732, 6.457, 10.774], [1.055, 6.288, 7.582], [7.722, 6.245, 12.062], [9.32, 3.592, 11.245], [1.317, 7.613, 8.472], [1.478, 2.409, 11.627], [0.813, 2.128, 5.741], [2.594, 6.124, 12.144], [2.126, 0.716, 7.634], [8.318, 2.301, 11.297], [6.77, 3.354, 9.343], [6.137, 9.443, 6.02], [8.772, 7.49, 12.19], [1.487, 7.111, 9.982], [7.945, 9.468, 16.364], [1.643, 0.895, 12.317], [8.635, 4.914, 11.803], [5.452, 5.758, 7.143], [8.729, 9.074, 11.83], [3.242, 7.932, 6.352], [4.287, 6.706, 6.536], [6.982, 0.643, 9.162], [4.372, 2.923, 6.545], [5.309, 5.519, 8.75], [4.641, 0.418, 11.338], [1.428, 2.329, 10.008], [6.29, 1.592, 17.415], [8.087, 6.031, 19.317], [2.567, 3.456, 22.599], [4.318, 4.87, 23.085], [6.058, 8.845, 20.433], [9.668, 3.383, 20.469], [4.317, 10.117, 23.098], [6.072, 5.982, 22.805], [4.396, 1.631, 18.031], [9.566, 3.452, 22.603], [0.817, 4.868, 23.085], [2.538, 9.096, 20.395], [4.458, 4.754, 20.98], [2.567, 0.73, 22.802], [9.723, 9.298, 19.461], [4.316, 8.744, 24.57], [10.079, 1.517, 16.778], [7.814, 3.495, 24.558], [2.006, 7.163, 17.989], [3.056, 2.648, 14.897], [9.568, 2.202, 24.187], [2.567, 8.704, 22.615], [4.314, 3.498, 24.556], [0.818, 10.116, 23.098], [5.39, 1.85, 19.799], [7.82, 4.764, 20.948], [0.69, 9.742, 20.811], [2.624, 4.933, 20.248], [5.67, 2.434, 14.53], [7.819, 4.868, 23.088], [0.817, 6.302, 24.616], [6.439, 7.079, 19.857], [4.318, 1.059, 24.615], [6.065, 3.458, 22.601], [6.065, 8.705, 22.615], [0.791, 4.657, 20.98], [5.359, 6.908, 17.138], [0.818, 1.058, 24.617], [0.82, 3.496, 24.556], [8.031, 9.332, 17.969], [2.568, 7.449, 24.194], [6.086, 4.641, 18.696], [7.823, 6.302, 24.619], [9.567, 0.725, 22.807], [6.07, 0.73, 22.805], [9.495, 4.516, 18.879], [5.615, 9.895, 18.68], [8.318, 0.451, 15.795], [2.038, 6.99, 20.044], [9.569, 5.98, 22.801], [9.566, 8.702, 22.614], [4.318, 6.303, 24.614], [6.126, 3.532, 20.527], [7.816, 10.116, 23.1], [6.068, 2.206, 24.186], [8.842, 8.323, 15.65], [7.27, 0.829, 18.922], [7.747, 9.945, 20.602], [5.667, 4.881, 15.875], [2.568, 2.206, 24.184], [9.317, 0.824, 18.497], [2.566, 5.982, 22.8], [3.988, 0.241, 16.461], [0.552, 1.978, 20.321], [4.575, 8.892, 17.114], [7.818, 1.057, 24.62], [9.569, 7.448, 24.194], [0.818, 8.743, 24.57], [6.069, 7.451, 24.196], [4.319, 9.671, 21.062], [7.813, 8.742, 24.572], [0.612, 8.729, 18.073], [0.103, 3.107, 12.133], [6.54, 0.408, 14.148], [7.862, 9.95, 12.87], [3.348, 5.535, 18.259], [0.534, 8.622, 15.664], [0.716, 0.297, 15.708], [2.835, 3.082, 19.411], [2.731, 0.524, 19.302], [3.527, 8.436, 18.736], [4.994, 5.191, 17.49], [6.387, 9.143, 15.784], [1.228, 1.985, 17.753], [0.581, 6.14, 16.894], [2.708, 0.555, 14.63], [9.293, 7.448, 19.79], [9.708, 3.426, 16.339], [4.513, 3.492, 15.057], [9.632, 5.151, 16.58], [7.852, 2.357, 20.183], [9.232, 5.625, 15.066], [6.935, 2.058, 10.217], [7.136, 6.655, 15.394], [2.765, 8.112, 16.326], [6.853, 6.183, 13.394]]}, "structure_after_r2SCAN": {"cell_angstrom": [10.5, 10.5, 30.0], "elements": "O Si O O O O Si O O O Si O O O Si O O Si O Si O Si O O O Si O Si Si O Si Si O O O O Si O O O O O Si O O O O O Si Si Si Si O O O O O O O O Si O O Si Si Si O O Si O Si O O Hf O Hf Hf Hf Hf O Hf O Hf Hf O O Hf O Hf O Hf O Hf O O Hf O O O Hf O Hf O O O O O O O O O O Hf O O O O O O O O O O O Hf Hf Hf O Hf O O Hf O O O O Hf O Hf O Hf O O O O Sm O O Sm O O O O V O O O Sm O O V V O O V Sm O O", "tags": "010100001001101001000101011101000010001111011110110101011011111010010011112211221221121212112222111112212221122121222111122212211112121112222121111111111111111111111111", "positions_angstrom": [[2.121, 7.28, 5.38], [6.722, 9.624, 9.654], [10.264, 1.556, 8.115], [4.19, 3.548, 16.987], [2.691, 8.242, 7.869], [8.355, 8.876, 6.934], [4.831, 10.38, 6.264], [0.05, 10.174, 6.154], [2.691, 3.45, 12.073], [6.27, 8.581, 8.502], [0.687, 0.964, 6.891], [2.469, 8.962, 11.418], [4.363, 0.234, 12.902], [10.127, 7.461, 5.751], [2.716, 7.401, 11.008], [0.096, 8.623, 8.167], [5.405, 4.219, 6.53], [5.277, 6.058, 10.257], [1.073, 3.748, 7.72], [0.381, 2.865, 8.874], [3.674, 9.359, 5.685], [1.311, 9.816, 12.188], [3.021, 3.514, 5.857], [8.145, 9.182, 10.251], [0.8, 4.905, 5.396], [3.494, 4.85, 12.313], [8.174, 6.057, 17.192], [1.764, 2.0, 19.217], [0.868, 6.426, 5.964], [4.701, 4.89, 11.237], [1.425, 3.586, 6.144], [3.498, 0.993, 8.486], [4.831, 1.484, 5.789], [4.603, 10.494, 7.856], [10.343, 9.614, 11.589], [6.742, 6.724, 6.772], [9.913, 8.779, 6.704], [4.023, 2.496, 8.088], [3.545, 0.728, 10.106], [4.038, 4.87, 13.831], [1.481, 9.325, 13.701], [9.772, 3.73, 9.669], [6.857, 8.356, 7.016], [5.577, 9.692, 10.799], [4.188, 7.272, 10.365], [5.595, 1.785, 11.304], [6.767, 6.501, 10.694], [1.055, 6.288, 7.582], [7.749, 6.288, 11.987], [9.316, 3.61, 11.229], [1.317, 7.613, 8.472], [1.495, 2.482, 11.609], [0.813, 2.128, 5.741], [2.593, 6.216, 12.128], [2.126, 0.716, 7.634], [8.291, 2.336, 11.325], [6.777, 3.387, 9.331], [6.137, 9.443, 6.02], [8.812, 7.526, 12.113], [1.487, 7.139, 9.984], [7.919, 9.648, 16.337], [1.654, 0.964, 12.259], [8.659, 4.954, 11.755], [5.452, 5.758, 7.143], [8.791, 9.106, 11.731], [3.242, 7.932, 6.352], [4.287, 6.706, 6.536], [6.975, 0.676, 9.14], [4.372, 2.923, 6.545], [5.309, 5.519, 8.75], [4.645, 0.427, 11.306], [1.453, 2.38, 9.993], [6.309, 1.799, 17.407], [8.1, 6.211, 19.244], [2.598, 3.65, 22.553], [4.348, 5.064, 23.039], [6.093, 9.023, 20.408], [9.693, 3.586, 20.42], [4.347, 10.311, 23.052], [6.102, 6.176, 22.759], [4.412, 1.801, 18.046], [9.596, 3.646, 22.557], [0.847, 5.061, 23.039], [2.567, 9.271, 20.377], [4.484, 4.928, 20.935], [2.597, 0.924, 22.756], [9.752, 9.472, 19.445], [4.346, 8.937, 24.524], [10.105, 1.643, 16.722], [7.844, 3.688, 24.512], [2.045, 7.35, 17.98], [2.898, 2.801, 14.9], [9.598, 2.395, 24.141], [2.597, 8.898, 22.569], [4.344, 3.692, 24.51], [0.849, 10.309, 23.052], [5.412, 2.043, 19.798], [7.844, 4.974, 20.888], [0.718, 9.921, 20.779], [2.645, 5.091, 20.22], [5.503, 2.553, 14.504], [7.85, 5.062, 23.042], [0.847, 6.496, 24.57], [6.46, 7.273, 19.777], [4.348, 1.253, 24.569], [6.095, 3.651, 22.555], [6.095, 8.899, 22.569], [0.814, 4.829, 20.936], [5.36, 7.057, 17.107], [0.848, 1.251, 24.571], [0.85, 3.69, 24.51], [8.038, 9.511, 17.934], [2.598, 7.642, 24.148], [6.095, 4.801, 18.637], [7.853, 6.495, 24.573], [9.597, 0.918, 22.761], [6.1, 0.924, 22.759], [9.535, 4.711, 18.82], [5.643, 10.084, 18.67], [8.31, 0.619, 15.751], [2.063, 7.148, 20.015], [9.599, 6.174, 22.755], [9.596, 8.895, 22.568], [4.348, 6.497, 24.568], [6.156, 3.725, 20.492], [7.846, 10.309, 23.054], [6.098, 2.399, 24.14], [8.771, 8.484, 15.615], [7.297, 1.028, 18.899], [7.777, 10.132, 20.57], [5.598, 5.007, 15.837], [2.598, 2.4, 24.138], [9.338, 0.998, 18.437], [2.596, 6.176, 22.754], [4.021, 0.405, 16.523], [0.541, 2.154, 20.234], [4.618, 9.06, 17.136], [7.848, 1.25, 24.574], [9.599, 7.642, 24.148], [0.848, 8.937, 24.524], [6.1, 7.645, 24.15], [4.35, 9.847, 21.02], [7.843, 8.936, 24.526], [0.637, 8.869, 18.074], [0.106, 3.15, 12.113], [6.588, 0.584, 14.039], [7.956, 9.989, 12.78], [3.352, 5.681, 18.223], [0.498, 8.561, 15.556], [0.658, 0.331, 15.675], [2.83, 3.243, 19.361], [2.751, 0.69, 19.29], [3.568, 8.583, 18.737], [4.979, 5.341, 17.452], [6.365, 9.328, 15.749], [1.275, 2.075, 17.674], [0.625, 6.298, 16.87], [2.712, 0.601, 14.684], [9.292, 7.625, 19.745], [9.749, 3.576, 16.272], [4.369, 3.614, 15.069], [9.677, 5.299, 16.53], [7.882, 2.561, 20.135], [9.331, 5.834, 15.014], [6.942, 2.09, 10.197], [7.082, 6.819, 15.32], [2.825, 8.304, 16.311], [6.847, 6.199, 13.286]]}, "notes_on_the_results": {"known_limit": "Where our DFT code holds a lanthanide's 4f shell in the core, it uses pslibrary's PAW files with an added f projector. That projector was set by agreement with VASP, so a repeat in VASP isn't wholly independent. "}, "run_times": ["melt and quench of 2 cells with the learned potential PET-MAD, 64 runs (168 atoms): 2,203 to 5,305 s each on 4 vCPUs (AMD EPYC, Intel Xeon).", "r²SCAN relaxation in our DFT code, 128 runs (168 atoms): 153 to 782 s each on 16 vCPUs (AMD EPYC, Intel Xeon).", "HSE06 single point in our DFT code, 4 runs (168 atoms): 536 to 917 s each on 16 vCPUs (AMD EPYC)."]}